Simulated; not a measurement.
{"material": "Sc4Ir7Si6", "space_group": "Im-3m (229)", "method": "Plane-wave PAW DFT in our DFT code, on a perfect, fully ordered crystal, which may really be disordered, or stable only at another pressure or temperature. The main method, r²SCAN, relaxed it at 0 K within its space group, and searched its primitive cell for a lower electronic or magnetic state. Its Fermi surface is in r²SCAN, PBEsol, LAK (the meta-GGA of Lebeda, Aschebrock and Kümmel), HSE06 and r²SCAN with spin–orbit coupling, all from that structure and any moments, with no further search. Spin–orbit coupling is left out unless it's named. The interpolated bands were cut into sheets at a row of energies, for a thermal mean at 295 K, and Chambers's formula was summed over the electrons' semiclassical orbits on them, without magnetic breakdown. Except in any section on phonons, the scattering isn't calculated. Every state is assumed to have either the same mean free path λ or the same relaxation time, whose size then cancels from the weak-field Hall coefficient. In r²SCAN, PBEsol and LAK the sheets are the program's coarser ones, since the run with the usual ones failed. The Hall tensors for assumed scattering in r²SCAN, PBEsol and LAK, at 295 K, and any bands' parts of them, come instead from further runs, in which our own code summed the weak-field limit of Chambers's formula over the sheets' triangles, with no orbits. Those sheets were cut at the usual accuracy.", "definitions": "The Hall tensor R is that of E = (R B) × J, and is negative for electrons. Its mean is a third of its trace. The Hall density is 1/|eR|, from that mean, and counts the carriers only for a single round pocket. ρλ is the resistivity times an equal path, and its mean is that of the mean conductivity. The Hall mobility is the size of the mean R over the mean resistivity, so in an anisotropic metal it mixes directions. It's left out where the anisotropy is extreme, or puts it above the mobility for every choice of axes. The ballistic conductance is per area of the named plane. x lies along a, y in the plane of a and b, and z at right angles to both.", "tests": "Our tests, as shares of a Hall tensor's largest component (or of 0.5e-10 m³/C, if that is more), for assumed scattering: in the main method, finer meshes and sheets moved about 4,000 metals' tensors at 0 K by a median 0.3%, about one in 100 by over 10%, and the worst by 56%. Our own sum over the triangles stands in for the orbits where the usual sheets failed, where ρλ differs over tenfold between directions, or where the tensors at 0 and 295 K lie very far apart. In PBEsol, VASP with BoltzTraP2 repeated 131 cells of up to 8 atoms within a median 2.5% for equal paths and 5% for equal times, though a tenth were over about 20% off, and the worst 73%. The finer settings moved the mean transverse magnetoresistance at 100 T nm by a median 0.3% of itself and up to 20%, where it's over 0.001%. HSE06's k-mesh is twice as coarse as the others', and neither it nor the phonons' meshes were tested.", "lab_check": "Our Hall coefficients missed their lab check, which was fixed beforehand for equal paths. In 15 nonmagnetic compounds at room temperature, two of them silicides and none an aluminide, the main method's differed from the measured ones by a median 59%, with one sign wrong, and 5 of 14 elements' signs were wrong too. For equal times the compounds' differed by 57%, with no sign wrong. With the phonons' own scattering they differed by 39%, with no sign wrong, in the 14 that gave a value. Most of the measurements are of films or were read off figures, and three doubtful ones were left out. Other studies of three of our worst misses, which we looked for only afterwards, differ from those used by up to tenfold and lie nearer to ours, so these figures may overstate our errors up to twofold.", "doubts": ["Some of these results are doubtful; see the notes after them."], "with_the_phonons'_scattering": "Its phonons weren't calculated, so its stability is unchecked too.", "Hall_coefficient_at_295_K_for_assumed_scattering_1e-10_m3_C": {"r²SCAN": {"equal_mean_free_paths": 0.422, "equal_relaxation_times": -1.83}, "PBEsol": {"equal_mean_free_paths": 2.06, "equal_relaxation_times": -0.79}, "LAK": {"equal_mean_free_paths": 0.032, "equal_relaxation_times": -1.78}, "HSE06": {"equal_mean_free_paths": -0.902, "equal_relaxation_times": -2.14}, "r²SCAN with spin–orbit coupling": {"equal_mean_free_paths": -0.184, "equal_relaxation_times": -2.34}}, "its_mean_for_equal_paths": {"sign": "The methods disagree on its sign.", "range_across_methods_1e-10_m3_C": 2.96, "as_percent_of_their_mean_size": 410.0, "equal_times_give_the_opposite_sign_in": ["r²SCAN", "PBEsol"]}, "from_that_mean": {"HSE06": {"sign": "as of electrons", "Hall_density_1e22_per_cm3": 6.92, "Hall_density_per_atom": 1.05, "Hall_mobility_for_each_nm_of_path_cm2_V_s": 0.355}, "r²SCAN with spin–orbit coupling": {"sign": "as of electrons", "Hall_density_1e22_per_cm3": 34.0, "Hall_density_per_atom": 5.16, "Hall_mobility_for_each_nm_of_path_cm2_V_s": 0.0735}}, "by_band_in_r²SCAN_for_equal_paths": {"about": "The bands near the Fermi level, upwards in energy, but for those with next to no part. Two that a screw axis sticks together on a face of the zone count as one.", "bands": [{"percent_of_the_conductivity": 0.1, "part_of_the_mean_Hall_coefficient_1e-10_m3_C": 0.077}, {"percent_of_the_conductivity": 25.1, "part_of_the_mean_Hall_coefficient_1e-10_m3_C": 3.22}, {"percent_of_the_conductivity": 47.6, "part_of_the_mean_Hall_coefficient_1e-10_m3_C": -0.034}, {"percent_of_the_conductivity": 27.2, "part_of_the_mean_Hall_coefficient_1e-10_m3_C": -2.84}]}, "magnetoresistance": {"about": "The rise of the resistivity in a field, in % and to no finer than 0.001, for equal paths. It depends only on the field times the path. A mean is over fields and currents along x, y and z. These values have no lab check.", "transverse_mean": {"r²SCAN": {"100 T nm": 0.81, "1000 T nm": 22.0}, "PBEsol": {"100 T nm": 1.5, "1000 T nm": 30.0}, "LAK": {"100 T nm": 0.58, "1000 T nm": 20.0}, "HSE06": {"100 T nm": 0.4, "1000 T nm": 19.0}, "r²SCAN with spin–orbit coupling": {"100 T nm": 0.45, "1000 T nm": 20.0}}, "longitudinal_mean": {"r²SCAN": {"100 T nm": 0.45, "1000 T nm": 13.0}, "PBEsol": {"100 T nm": 0.83, "1000 T nm": 15.0}, "LAK": {"100 T nm": 0.4, "1000 T nm": 13.0}, "HSE06": {"100 T nm": 0.34, "1000 T nm": 14.0}, "r²SCAN with spin–orbit coupling": {"100 T nm": 0.33, "1000 T nm": 13.0}}}, "Fermi_surface": {"r²SCAN": {"rho_lambda_1e-16_ohm_m2": 24.3, "mean_speed_1e5_m_s": 3.51, "ballistic_conductance_1e15_S_m2": {"(001)": 0.296, "(110)": 0.312, "(111)": 0.316}}, "PBEsol": {"rho_lambda_1e-16_ohm_m2": 22.4, "mean_speed_1e5_m_s": 3.3, "ballistic_conductance_1e15_S_m2": {"(001)": 0.32, "(110)": 0.337, "(111)": 0.344}}, "LAK": {"rho_lambda_1e-16_ohm_m2": 24.2, "mean_speed_1e5_m_s": 3.51, "ballistic_conductance_1e15_S_m2": {"(001)": 0.295, "(110)": 0.313, "(111)": 0.318}}, "HSE06": {"rho_lambda_1e-16_ohm_m2": 25.4, "mean_speed_1e5_m_s": 4.16, "ballistic_conductance_1e15_S_m2": {"(001)": 0.283, "(110)": 0.298, "(111)": 0.301}}, "r²SCAN with spin–orbit coupling": {"rho_lambda_1e-16_ohm_m2": 25.0, "mean_speed_1e5_m_s": 3.19, "ballistic_conductance_1e15_S_m2": {"(001)": 0.283, "(110)": 0.304, "(111)": 0.309}}}, "at_0_K": {"Hall_coefficient_1e-10_m3_C": {"r²SCAN": {"equal_mean_free_paths": -0.482, "equal_relaxation_times": -1.99}}, "largest_change_of_a_component_with_finer_meshes_and_sheets_in_r²SCAN": {"equal_mean_free_paths": {"1e-10_m3_C": 0.003, "percent_of_the_largest_component": 0.6}, "equal_relaxation_times": {"1e-10_m3_C": 0.008, "percent_of_the_largest_component": 0.4}}}, "copper_calculated_likewise": {"Hall_coefficient_at_295_K_1e-10_m3_C": {"with_the_phonons'_scattering": {"r²SCAN": -0.399, "PBEsol": -0.389, "RPBE": -0.477}, "equal_mean_free_paths": {"r²SCAN": -0.357, "PBEsol": -0.358, "LAK": -0.35, "HSE06": -0.375}, "equal_relaxation_times": {"r²SCAN": -0.452, "PBEsol": -0.453, "LAK": -0.444, "HSE06": -0.472}}, "transverse_magnetoresistance_at_100_T_nm_percent": {"r²SCAN": 0.027, "PBEsol": 0.027, "LAK": 0.027, "HSE06": 0.028}}, "structure_in_r²SCAN": {"conventional_cell": {"lengths_A": [8.0237, 8.0237, 8.0237], "angles_deg": [90.0, 90.0, 90.0]}, "primitive_vectors_A": [[-4.0118, 4.0118, 4.0118], [4.0118, -4.0118, 4.0118], [4.0118, 4.0118, -4.0118]], "fractional_sites": [["Sc", 0.5, 0.5, 0.5], ["Sc", 0.0, 0.0, 0.5], ["Sc", 0.0, 0.5, 0.0], ["Sc", 0.5, 0.0, 0.0], ["Ir", 0.0, 0.0, 0.0], ["Ir", 0.5, 0.75, 0.25], ["Ir", 0.5, 0.25, 0.75], ["Ir", 0.25, 0.5, 0.75], ["Ir", 0.75, 0.5, 0.25], ["Ir", 0.75, 0.25, 0.5], ["Ir", 0.25, 0.75, 0.5], ["Si", 0.0, 0.3181, 0.3181], ["Si", 0.0, 0.6819, 0.6819], ["Si", 0.3181, 0.0, 0.3181], ["Si", 0.6819, 0.0, 0.6819], ["Si", 0.3181, 0.3181, 0.0], ["Si", 0.6819, 0.6819, 0.0]]}, "notes_on_the_results": {"doubts": ["In HSE06 the program warned of a possible lower state, with a gap or unpaired spins, though true metals can get that warning too. None was searched for.", "The mean Hall coefficient's sign depends on the scattering: r²SCAN's for equal paths is the opposite of that for equal times, and so may be wrong.", "In r²SCAN its bands' parts of the mean Hall coefficient for equal paths nearly cancel, so unequal scattering could change even its sign.", "In r²SCAN and LAK the Hall tensor's terms change sharply with energy, which our row of energies may not resolve, so at 295 K it may be 10% off or more."]}, "run_times": ["r²SCAN relaxation of the crystal, with a search for lower electronic states, in our DFT code (17 atoms): 103 s on 32 vCPUs (AMD EPYC).", "r²SCAN Fermi sheets at 295 K, with their orbits in a magnetic field, in our DFT code, in which at least one calculation stopped for want of memory: 92 s on 16 vCPUs (Intel Xeon).", "r²SCAN Fermi sheets at 295 K, with their orbits in a magnetic field, in our DFT code (17 atoms): 68 s on 16 vCPUs (Intel Xeon).", "r²SCAN Fermi sheets at 0 K, with their orbits in a magnetic field, in our DFT code, 2 runs (17 atoms): 51 to 73 s each on 16 vCPUs (Intel Xeon).", "PBEsol Fermi sheets at 295 K, with their orbits in a magnetic field, in our DFT code, in which at least one calculation stopped for want of memory: 212 s on 16 vCPUs (Intel Xeon).", "PBEsol Fermi sheets at 295 K, with their orbits in a magnetic field, in our DFT code (17 atoms): 85 s on 16 vCPUs (AMD EPYC 9755).", "LAK Fermi sheets at 295 K, with their orbits in a magnetic field, in our DFT code, in which at least one calculation stopped for want of memory: 299 s on 16 vCPUs (Intel Xeon).", "LAK Fermi sheets at 295 K, with their orbits in a magnetic field, in our DFT code (17 atoms): 66 s on 16 vCPUs (Intel Xeon).", "HSE06 Fermi sheets at 295 K, with their orbits in a magnetic field, in our DFT code (17 atoms): 329 s on 16 vCPUs (Intel Xeon).", "r²SCAN with spin–orbit coupling Fermi sheets at 295 K, with their orbits in a magnetic field, in our DFT code (17 atoms): 345 s on 16 vCPUs (Intel Xeon).", "r²SCAN Fermi sheets at 295 K, for the sum over their triangles, in our DFT code (17 atoms): 428 s on 16 vCPUs (Intel Xeon).", "PBEsol Fermi sheets at 295 K, for the sum over their triangles, in our DFT code (17 atoms): 463 s on 16 vCPUs (Intel Xeon).", "LAK Fermi sheets at 295 K, for the sum over their triangles, in our DFT code (17 atoms): 265 s on 16 vCPUs (Intel Xeon)."]}